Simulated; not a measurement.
{"formula": "ThAsS", "space_group": "P4/nmm", "property": "band gap", "method": {"name": "HSE06, without phonons or spin–orbit coupling, but for the values that name the coupling", "program": "dft", "known_error": "In our tests HSE06 closed several narrow gaps, of up to 0.3 eV, and an optical one of 0.75 eV. A zero can also be false where the real crystal has a lower symmetry."}, "notes": ["The calculation keeps the crystal's symmetry, so it could miss a gap that needs orbitals or charges to order, or atoms to pair."], "structure": {"origin_choice": 2, "cell": {"a": 4.027, "c": 8.35}, "sites": [["Th", "2c", 0.25, 0.25, 0.2787], ["As", "2a", 0.75, 0.25, 0], ["S", "2c", 0.25, 0.25, 0.6321]], "relaxed_in": "r²SCAN", "starting_structure": "a calculated one from the Materials Project"}, "values": {"band_gap_eV": 0.0, "band_gap_with_spin_orbit_eV": 0.0}, "ground_state": {"method": "r²SCAN", "program": "dft", "energy_above_hull_meV_per_atom": 29, "band_gap_eV": 0.0, "band_gap_with_spin_orbit_eV": 0.0, "magnetic_order": "none"}, "notes_on_the_results": {"notes": ["When HSE06 is made self-consistent with spin–orbit coupling, there is still no gap."]}, "run_times": {"this_property": ["HSE06 single point with band energies (6 atoms, 128 k-points, bands at 3 k-points): 44 s on 16 vCPUs (AMD EPYC).", "r²SCAN+SOC single point with band energies (6 atoms, 192 k-points, with a search for the band edges over many further k-points): 8 s on 16 vCPUs (AMD EPYC).", "HSE06+SOC single point (6 atoms, 128 k-points): 3.6 min on 16 vCPUs (AMD EPYC).", "Together these used 72 vCPU-minutes."]}}